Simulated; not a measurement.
{"formula": "Rb2NpTaS6", "space_group": "R-3m", "property": "electric field gradients and quadrupole couplings", "method": {"name": "r²SCAN+rVV10", "program": "dft", "known_error": "In our tests on 74 crystals, none a known magnet or with a U, 83 quadrupole couplings lay typically 10% from the measured ones, but small ones can be far off, and in four salts with nearly degenerate d orbitals Fe's Mössbauer splittings were mostly 1.6 to 3 times too large."}, "notes": ["The gradients are for atoms at rest. Vzz is the tensor's principal value of largest size. A coupling is the size of eQVzz/h, for the isotope's tabulated quadrupole moment Q (Stone, IAEA, INDC(NDS)-0833, 2021). A site's number counts its element's sites in the structure's order.", "Spin–orbit coupling is left out, which can move the gradients at and beside Np and Ta. In our tests it moved some heavy elements' by next to nothing, and Bi's in Bi₂Se₃ by over half.", "The remaining notes are on the crystal's structure and ground state.", "A partly filled 5f shell has several states in r²SCAN, and a calculation can end in one that is up to 0.1 eV per atom above the lowest, with another gap and another ranking of the magnetic orders.", "The ground state's moments on neptunium are the spins alone, without the orbital moments that spin–orbit coupling brings. The real moments on neptunium, and their order, may be quite different, or they may vanish.", "r²SCAN puts the filled 5f levels of neptunium too high and the empty ones too low, so the real gap may be much wider than r²SCAN's.", "The ground state's band edges weren't searched for again with spin–orbit coupling, so its gap with that may be too wide. The ground state's two gaps alone don't show whether spin–orbit coupling has inverted the bands.", "r²SCAN+rVV10 can choose the wrong magnetic order, or give one to a crystal that really has none."], "caution": "Some of these results are doubtful; see the notes after them.", "values": {"sites": {"Rb1": {"Vzz_1e21_V_per_m2": 1.42, "asymmetry": 0.01, "Vzz_axis": "along c", "isotope": "87Rb", "quadrupole_coupling_size_MHz": 4.6, "highest_NQR_line_MHz": 2.3}, "Rb2": {"Vzz_1e21_V_per_m2": 0.91, "asymmetry": 0.04, "Vzz_axis": "along c", "isotope": "87Rb", "quadrupole_coupling_size_MHz": 2.94, "highest_NQR_line_MHz": 1.47}, "Np": {"Vzz_1e21_V_per_m2": null}, "Ta1": {"Vzz_1e21_V_per_m2": -0.95, "asymmetry": 0.67, "isotope": "181Ta", "quadrupole_coupling_size_MHz": 72.6, "highest_NQR_line_MHz": 14.8}, "Ta2": {"Vzz_1e21_V_per_m2": -21.0, "asymmetry": 0.04, "isotope": "181Ta", "quadrupole_coupling_size_MHz": 1607, "highest_NQR_line_MHz": 344}, "S1": {"Vzz_1e21_V_per_m2": -1.57, "asymmetry": 0.99, "isotope": "33S", "quadrupole_coupling_size_MHz": 2.63, "highest_NQR_line_MHz": 1.52}, "S2": {"Vzz_1e21_V_per_m2": 1.51, "asymmetry": 0.06, "isotope": "33S", "quadrupole_coupling_size_MHz": 2.54, "highest_NQR_line_MHz": 1.27}}}, "structure": {"cell": {"a": 7.127, "c": 36.094}, "sites": [["Rb", "6c", 0, 0, 0.1267], ["Rb", "6c", 0, 0, 0.2895], ["Np", "6c", 0, 0, 0.4116], ["Ta", "3a", 0, 0, 0], ["Ta", "3b", 0, 0, 0.5], ["S", "18h", 0.1584, 0.8416, 0.4591], ["S", "18h", 0.1597, 0.8403, 0.0391]], "relaxed_in": "r²SCAN+rVV10", "starting_structure": "a calculated one from the Alexandria database"}, "ground_state": {"method": "r²SCAN+rVV10", "program": "dft", "energy_above_hull_meV_per_atom": 117, "magnetic_order": "antiferromagnetic"}, "notes_on_the_results": {"notes": ["In 10²¹ V/m², Vzz comes out as −19.4 (asymmetry 0.03) at Np. That isn't given as a value, since the f shell may be partly filled, and this calculation can't be relied on for which of its orbitals are filled.", "The gradients are those of the magnetic state, whose order, uneven filling of the orbitals or slight distortion can give a site a gradient or an asymmetry that the structure's symmetry forbids. Where it makes a site's atoms differ, the largest is given. Vzz runs from −1.57 to +1.53 at S1 and from +1.45 to +1.51 at S2. An NQR line leaves out the hyperfine field of that order, which would split it.", "Where the asymmetry is near 1, Vzz's sign and axis say little."]}, "run_times": {"this_property": ["r²SCAN+rVV10 single point with electric field gradients (40 atoms, 128 k-points, spin-polarised): 3.6 min on 16 vCPUs (Intel Xeon)."]}}